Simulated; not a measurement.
{"formula": "Bi2W2O9", "space_group": "Pbcn", "property": "electronic permittivity and Born charges", "method": {"name": "HSE06 perturbation theory, with the ions held, on the structure from r²SCAN", "program": "dft", "known_error": "In our tests of HSE06 on 19 crystals without moments, the electronic permittivity was typically 2% from the measured one, and at worst 35% too low."}, "notes": ["Those differ slightly, which adds to the error of any difference between the runs, and can by itself fail a check.", "The indices and the reflectance, at normal incidence, hold well below the gap and above the vibrations, and the polarisability is by Clausius and Mossotti's relation. A single permittivity is a mean over directions, and the single index and the reflectance follow from the mean electronic permittivity. The principal indices are listed lowest first, and the birefringence is their spread.", "Tensors have x along a and y in the plane of a and b, and a Born tensor is that of the atom at its site's listed position, with a row for each direction of the field. An element's sites are numbered in the structure's order.", "The structure's stability wasn't tested in HSE06.", "The values leave out spin–orbit coupling."], "caution": "Some of these results are doubtful; see the notes after them.", "structure": {"cell": {"a": 23.836, "b": 5.436, "c": 5.458}, "sites": [["Bi", "8d", 0.1963, 0.2282, 0.1342], ["W", "8d", 0.0764, 0.2543, 0.6666], ["O", "4c", 0, 0.6911, 0.25], ["O", "8d", 0.0655, 0.0424, 0.4254], ["O", "8d", 0.0879, 0.4694, 0.9937], ["O", "8d", 0.1515, 0.1809, 0.7268], ["O", "8d", 0.2498, 0.012, 0.4141]], "relaxed_in": "r²SCAN", "starting_structure": "a measured one from the Crystallography Open Database"}, "values": {"electronic_permittivity": 5.24, "refractive_index": 2.29, "principal_refractive_indices": [2.233, 2.295, 2.335], "birefringence": 0.102, "reflectance_below_the_gap": 0.153, "electronic_polarisability_Å3_per_formula_unit": 24.7, "electronic_permittivity_tensor": [[5.45, 0, 0], [0, 5.27, 0], [0, 0, 4.99]], "born_charges_e": [{"site": "Bi", "mean": 4.69, "tensor": [[4.45, 0.78, 0.5], [0.32, 4.82, -0.25], [0.02, -0.26, 4.82]]}, {"site": "W", "mean": 7.92, "tensor": [[8.91, -0.75, -0.33], [0.17, 8.06, 0.4], [0.18, -0.57, 6.8]]}, {"site": "O1", "mean": -3.25, "tensor": [[-7.34, 0, 1.81], [0, -1.1, 0], [0.71, 0, -1.3]]}, {"site": "O2", "mean": -2.43, "tensor": [[-1.13, -0.21, -0.16], [-0.13, -3.18, -2.13], [-0.18, -2.04, -2.96]]}, {"site": "O3", "mean": -2.74, "tensor": [[-1.47, 0.35, 0.05], [0.48, -3.97, -2.23], [0.19, -2.0, -2.79]]}, {"site": "O4", "mean": -2.95, "tensor": [[-4.44, 1.18, -1.05], [1.06, -2.17, -0.14], [-0.65, -0.13, -2.23]]}, {"site": "O5", "mean": -2.88, "tensor": [[-2.64, -0.21, -0.25], [-0.48, -3.01, -0.13], [-0.2, 0.18, -2.99]]}]}, "ground_state": {"method": "r²SCAN", "program": "dft", "energy_above_hull_meV_per_atom": 0, "magnetic_order": "none"}, "notes_on_the_results": {"notes": ["The field's k-mesh was a little too coarse. So HSE06's response is corrected by two thirds of the change that r²SCAN shows from that mesh to a converged one, since HSE06's electronic permittivity changed by about that share in our tests. Uncorrected, the mean electronic permittivity is 5.22.", "The remaining notes are on the crystal's structure and ground state.", "The crystal's relaxation began in space group Pna2_1 with 52 atoms in the primitive cell, and ended within 0.03 Å of the higher symmetry of space group Pbcn.", "Without spin–orbit coupling, a wide gap in r²SCAN of an oxide of Bi is typically within about 10% of the measured edge of absorption."]}, "run_times": {"this_property": ["HSE06 single point (52 atoms, 12 k-points): 1.9 min on 16 vCPUs (AMD EPYC).", "HSE06 DFPT permittivity and Born charges with their ground state (52 atoms, 12 k-points): 56 min on 32 vCPUs (AMD EPYC).", "r²SCAN DFPT permittivity and Born charges with their ground state (52 atoms, 12 k-points): 8.2 min on 16 vCPUs (AMD EPYC).", "r²SCAN DFPT permittivity and Born charges with their ground state (52 atoms, 24 k-points, further k-points of its own for the field's response): 2.2 min on 16 vCPUs (AMD EPYC).", "Together these used 33 vCPU-hours."]}}